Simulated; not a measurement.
{"formula": "Pd2ZrSn", "space_group": "Fm-3m", "property": "cell", "units": {"volume": "Å³ per atom", "a": "Å"}, "notes": ["A calculated cell leaves out zero-point and thermal expansion, unless its method names them.", "The starting structure is a calculated one from the Materials Cloud three-dimensional crystals database, as copied in the data set Massive Atomic Diversity, with 4 atoms in the primitive cell.", "A method without structure_from relaxed the crystal itself. Its time sums all of its runs on this crystal, with any search of magnetic orders. A method with structure_from starts from that ground state, whose runs its time leaves out, and so does one with relaxed_again_from, which then relaxes the crystal by its own method. Runs on elements and free atoms, which many crystals share, are mostly left out too. Machines differ, so like runs' times can differ severalfold. K-points are counted before symmetry."], "calculated": {"learned potentials": [{"method": "MACE-MPA-0 (a learned potential that was trained on PBE), at its own relaxed structure and not DFT's", "program": "UPET 0.3.1; MACE 0.3.16; ASE 3.30", "calculation": "a look by learned potentials", "values": {"volume": 18.23}, "vCPU_hours": 0.74, "longest_run": "The learned potentials MACE-MPA-0, PET-MAD, PET-OMat and PET-OMATPES, relaxation in each (66 atoms): 64 s on 4 vCPUs (AMD EPYC)", "time_is_shared_with": ["PET-MAD", "PET-OMATPES", "PET-OMat"]}, {"method": "PET-MAD (a learned potential that was trained on r²SCAN), at its own relaxed structure and not DFT's", "program": "UPET 0.3.1; MACE 0.3.16; ASE 3.30", "calculation": "a look by learned potentials", "values": {"volume": 17.85}, "vCPU_hours": 0.74, "longest_run": "The learned potentials MACE-MPA-0, PET-MAD, PET-OMat and PET-OMATPES, relaxation in each (66 atoms): 64 s on 4 vCPUs (AMD EPYC)", "time_is_shared_with": ["PET-OMATPES", "PET-OMat", "MACE-MPA-0"]}, {"method": "PET-OMat (a learned potential that was trained on PBE), at its own relaxed structure and not DFT's", "program": "UPET 0.3.1; MACE 0.3.16; ASE 3.30", "calculation": "a look by learned potentials", "values": {"volume": 18.25}, "vCPU_hours": 0.74, "longest_run": "The learned potentials MACE-MPA-0, PET-MAD, PET-OMat and PET-OMATPES, relaxation in each (66 atoms): 64 s on 4 vCPUs (AMD EPYC)", "time_is_shared_with": ["PET-MAD", "PET-OMATPES", "MACE-MPA-0"]}, {"method": "PET-OMATPES (a learned potential that was trained on r²SCAN), at its own relaxed structure and not DFT's", "program": "UPET 0.3.1; MACE 0.3.16; ASE 3.30", "calculation": "a look by learned potentials", "values": {"volume": 18.0}, "vCPU_hours": 0.74, "longest_run": "The learned potentials MACE-MPA-0, PET-MAD, PET-OMat and PET-OMATPES, relaxation in each (66 atoms): 64 s on 4 vCPUs (AMD EPYC)", "time_is_shared_with": ["PET-MAD", "PET-OMat", "MACE-MPA-0"]}], "the local density approximation": [{"method": "LDA", "program": "our DFT code", "values": {"volume": 17.1, "a": 6.492}, "vCPU_hours": 0.052, "longest_run": "Our DFT code, LDA relaxation (4 atoms, 15×15×15 k-mesh, 4 steps): 8 s on 4 vCPUs (AMD EPYC)"}], "GGAs": [{"method": "AM05", "program": "VASP 6.6.1", "values": {"volume": 17.48, "a": 6.539}}, {"method": "BLYP", "program": "our DFT code", "values": {"volume": 19.24, "a": 6.752}, "vCPU_hours": 0.057, "longest_run": "Our DFT code, BLYP relaxation (4 atoms, 14×14×14 k-mesh, 4 steps): 8 s on 4 vCPUs (AMD EPYC)"}, {"method": "PBE", "program": "VASP 6.6.1", "values": {"volume": 18.27, "a": 6.637}}, {"method": "PBE", "program": "our DFT code", "values": {"volume": 18.27, "a": 6.637}, "vCPU_hours": 0.057, "longest_run": "Our DFT code, PBE relaxation (4 atoms, 14×14×14 k-mesh, 4 steps): 8 s on 4 vCPUs (AMD EPYC)"}, {"method": "PBEsol", "program": "our DFT code", "values": {"volume": 17.53, "a": 6.546}, "vCPU_hours": 0.06, "longest_run": "Our DFT code, PBEsol single point (8 atoms, 256 k-points, spin-polarised, light settings): 8 s on 4 vCPUs (AMD EPYC)"}, {"method": "PBEsol", "program": "VASP 6.6.1", "values": {"volume": 17.53, "a": 6.546}}, {"method": "revPBE", "program": "our DFT code", "values": {"volume": 18.57, "a": 6.673}, "vCPU_hours": 0.06, "longest_run": "Our DFT code, revPBE relaxation (4 atoms, 14×14×14 k-mesh, 4 steps): 9 s on 4 vCPUs (AMD EPYC)"}, {"method": "RPBE", "program": "our DFT code", "values": {"volume": 18.69, "a": 6.687}, "vCPU_hours": 0.062, "longest_run": "Our DFT code, RPBE single point (8 atoms, 216 k-points, spin-polarised, light settings): 8 s on 4 vCPUs (AMD EPYC)"}], "GGAs with dispersion forces": [{"method": "BEEF-vdW", "program": "VASP 6.6.1", "values": {"volume": 18.53, "a": 6.669}}, {"method": "optB86b-vdW", "program": "VASP 6.6.1", "values": {"volume": 17.86, "a": 6.587}}, {"method": "optB88-vdW", "program": "VASP 6.6.1", "values": {"volume": 18.21, "a": 6.629}}, {"method": "PBE+D3", "program": "our DFT code", "values": {"volume": 17.61, "a": 6.556}, "vCPU_hours": 0.058, "longest_run": "Our DFT code, PBE+D3 relaxation (4 atoms, 14×14×14 k-mesh, 4 steps): 8 s on 4 vCPUs (AMD EPYC)"}, {"method": "rev-vdW-DF2", "program": "VASP 6.6.1", "values": {"volume": 17.93, "a": 6.595}}, {"method": "revPBE+D3", "program": "our DFT code", "values": {"volume": 17.31, "a": 6.519}, "vCPU_hours": 0.054, "longest_run": "Our DFT code, revPBE+D3 relaxation (4 atoms, 15×15×15 k-mesh, 4 steps): 8 s on 4 vCPUs (AMD EPYC)"}, {"method": "rVV10", "program": "VASP 6.6.1", "values": {"volume": 18.67, "a": 6.685}}, {"method": "vdW-DF-cx", "program": "VASP 6.6.1", "values": {"volume": 17.62, "a": 6.556}}, {"method": "vdW-DF2", "program": "VASP 6.6.1", "values": {"volume": 19.84, "a": 6.822}}, {"method": "vdW-DF3-opt2", "program": "VASP 6.6.1", "values": {"volume": 17.86, "a": 6.587}}], "meta-GGAs": [{"method": "LAK", "program": "VASP 6.6.1", "values": {"volume": 18.93, "a": 6.716}}, {"method": "MS2", "program": "VASP 6.6.1", "values": {"volume": 17.8, "a": 6.579}}, {"method": "OFR2", "program": "VASP 6.6.1", "values": {"volume": 17.65, "a": 6.56}}, {"method": "r²SCAN", "program": "our DFT code", "values": {"volume": 17.91, "a": 6.593}, "vCPU_hours": 0.1, "longest_run": "Our DFT code, r²SCAN single point (8 atoms, 216 k-points, spin-polarised, light settings): 13 s on 4 vCPUs (AMD EPYC)"}, {"method": "r²SCAN", "program": "VASP 6.6.1", "values": {"volume": 17.93, "a": 6.595}}, {"method": "r²SCAN", "program": "ABINIT 10.8.3", "values": {"volume": 17.98, "a": 6.601}}, {"method": "r²SCAN+D3", "program": "our DFT code", "values": {"volume": 17.62, "a": 6.557}, "vCPU_hours": 0.069, "longest_run": "Our DFT code, r²SCAN+D3 relaxation (4 atoms, 14×14×14 k-mesh, 4 steps): 10 s on 4 vCPUs (AMD EPYC)"}, {"method": "r²SCAN+D4", "program": "our DFT code", "values": {"volume": 17.78, "a": 6.576}, "vCPU_hours": 0.068, "longest_run": "Our DFT code, r²SCAN+D4 relaxation (4 atoms, 14×14×14 k-mesh, 4 steps): 9 s on 4 vCPUs (AMD EPYC)"}, {"method": "r²SCAN+rVV10", "program": "our DFT code", "values": {"volume": 17.71, "a": 6.568}, "vCPU_hours": 0.1, "longest_run": "Our DFT code, r²SCAN+rVV10 single point (8 atoms, 216 k-points, spin-polarised, light settings): 11 s on 4 vCPUs (AMD EPYC)"}, {"method": "SCAN", "program": "VASP 6.6.1", "values": {"volume": 17.74, "a": 6.572}}], "hybrid functionals": [{"method": "B3LYP", "program": "our DFT code", "values": {"volume": 18.62, "a": 6.679}, "vCPU_hours": 1.3, "longest_run": "Our DFT code, B3LYP relaxation (4 atoms, 7×7×7 k-mesh, 5 steps): 1.9 min on 16 vCPUs (Intel Xeon)"}, {"method": "HSE06", "program": "our DFT code", "values": {"volume": 17.81, "a": 6.581}, "vCPU_hours": 1.1, "longest_run": "Our DFT code, HSE06 relaxation (4 atoms, 7×7×7 k-mesh, 4 steps): 90 s on 16 vCPUs (Intel Xeon)"}, {"method": "HSE06", "program": "VASP 6.6.1", "values": {"volume": 17.83, "a": 6.582}}, {"method": "HSE06+D3", "program": "our DFT code", "values": {"volume": 16.98, "a": 6.476}, "vCPU_hours": 1.1, "longest_run": "Our DFT code, HSE06+D3 relaxation (4 atoms, 7×7×7 k-mesh, 6 steps): 1.9 min on 16 vCPUs (Intel Xeon)"}, {"method": "HSEsol", "program": "our DFT code", "values": {"volume": 17.35, "a": 6.524}, "vCPU_hours": 0.88, "longest_run": "Our DFT code, HSEsol relaxation (4 atoms, 7×7×7 k-mesh, 5 steps): 75 s on 16 vCPUs (AMD EPYC)"}, {"method": "PBE0", "program": "our DFT code", "values": {"volume": 17.81, "a": 6.581}, "vCPU_hours": 1.4, "longest_run": "Our DFT code, PBE0 single point (4 atoms, 7×7×7 k-mesh, spin-polarised): 1.8 min on 16 vCPUs (Intel Xeon)"}, {"method": "r²SCAN0", "program": "our DFT code", "values": {"volume": 17.64, "a": 6.559}, "vCPU_hours": 2.2, "longest_run": "Our DFT code, r²SCAN0 relaxation (4 atoms, 7×7×7 k-mesh, 5 steps): 3.6 min on 16 vCPUs (Intel Xeon)"}, {"method": "r²SCANh", "program": "our DFT code", "values": {"volume": 17.8, "a": 6.579}, "vCPU_hours": 1.1, "longest_run": "Our DFT code, r²SCANh relaxation (4 atoms, 7×7×7 k-mesh, 4 steps): 94 s on 16 vCPUs (AMD EPYC)"}]}, "without_a_value": [{"methods": ["revTPSS in VASP"], "why": "Our set-up doesn't run it."}, {"methods": ["r²SCAN-L in VASP"], "why": "Our set-up doesn't run it."}]}